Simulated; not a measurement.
{"formula": "Li2TlAsBr6", "space_group": "R-3", "property": "effective masses", "method": {"name": "r²SCAN+rVV10 without spin–orbit coupling or phonons, as the bare bands' conductivity masses, averaged over each edge's carriers at 300 K", "program": "The DFT code and BoltzTraP2 26.3.1", "known_error": "Without spin–orbit coupling, masses in compounds of Tl, Pb, Bi, Po or At can be far off, and in our tests on two lead chalcogenides were about four times the measured ones or more."}, "notes": ["A carrier's mass is the harmonic mean over directions.", "The distance to the next band is the least at one k-point, among the states within 0.1 eV of the edge.", "Spin–orbit coupling on its heavy atoms can change the masses markedly.", "Coordinates of k are in the reciprocal axes of the conventional cell.", "The remaining notes are on the crystal's structure and ground state.", "Without spin–orbit coupling, the gap in r²SCAN+rVV10 of a halide of Tl or Pb is typically about 10% too narrow.", "With spin–orbit coupling a gap in r²SCAN+rVV10 is usually too narrow, so it needn't be nearer the real one than the gap without."], "caution": "Some of these results are doubtful; see the notes after them.", "values": {"electron_mass_mₑ": 0.83, "electron_masses_by_direction_mₑ": {"in the ab plane": 0.92, "along c": 0.71}, "electron_density_of_states_mass_mₑ": 2.1, "effective_density_of_conduction_states_at_300_K_per_cm3": 7.4e+19, "conduction_bottom_at": "zone-boundary point k = (0, 0.5, 1)", "distance_to_the_next_conduction_band_eV": 0.14, "hole_mass_mₑ": 0.58, "hole_masses_by_direction_mₑ": {"in the ab plane": 0.65, "along c": 0.47}, "hole_density_of_states_mass_mₑ": 0.55, "effective_density_of_valence_states_at_300_K_per_cm3": 1e+19, "valence_top_at": "Γ", "distance_to_the_next_valence_band_eV": 1.0}, "structure": {"cell": {"a": 6.706, "c": 23.066}, "sites": [["Li", "6c", 0, 0, 0.1683], ["Tl", "3a", 0, 0, 0], ["As", "3b", 0, 0, 0.5], ["Br", "18f", 0.0067, 0.3279, 0.4342]], "relaxed_in": "r²SCAN+rVV10", "starting_structure": "a calculated one from the Alexandria database"}, "ground_state": {"method": "r²SCAN+rVV10", "program": "dft", "energy_above_hull_meV_per_atom": 38, "magnetic_order": "none"}, "notes_on_the_results": {"notes": ["With spin–orbit coupling the conduction bottom is at Γ, so the electrons' masses may differ from these."]}, "run_times": {"this_property": ["r²SCAN+rVV10 single point with band energies (10 atoms, 36 k-points, bands at 35 k-points): 22 s on 4 vCPUs (Intel Xeon).", "r²SCAN+rVV10 single point with band energies, 4 runs (10 atoms, 36 k-points): from 6 s (bands at 264 k-points) to 14 s (bands at 320 k-points) on 16 vCPUs, summing to 46 s.", "BoltzTraP2, band interpolation and Boltzmann transport (10 atoms, 4 bands, 530 irreducible k-points): 3 s on 4 vCPUs (AMD EPYC).", "Together these used 14 vCPU-minutes."]}}